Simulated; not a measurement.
{"formula": "FeRhS4", "space_group": "P2_1/c", "property": "electric field gradients and quadrupole couplings", "method": {"name": "r²SCAN", "program": "dft", "known_error": "In our tests on 74 crystals, none a known magnet or with a U, 83 quadrupole couplings lay typically 10% from the measured ones, but small ones can be far off, and in four salts with nearly degenerate d orbitals Fe's Mössbauer splittings were mostly 1.6 to 3 times too large."}, "notes": ["The gradients are for atoms at rest. Vzz is the tensor's principal value of largest size. A coupling is the size of eQVzz/h, for the isotope's tabulated quadrupole moment Q (Stone, IAEA, INDC(NDS)-0833, 2021). A site's number counts its element's sites in the structure's order.", "The gradients are those of the magnetic state, whose order, uneven filling of the orbitals or slight distortion can give a site a gradient or an asymmetry that the structure's symmetry forbids. Where it makes a site's atoms differ, the largest is given. An NQR line leaves out the hyperfine field of that order, which would split it.", "The remaining notes are on the crystal's structure and ground state.", "Without a U, r²SCAN can turn an insulating sulfide or selenide with moments into a metal, as r²SCAN did GaV₄S₈ in our tests, though most such metals had no gap in HSE06 either."], "caution": "Some of these results are doubtful; see the notes after them.", "values": {"sites": {"Fe": {"Vzz_1e21_V_per_m2": -2.62, "asymmetry": 0.06}, "Rh": {"Vzz_1e21_V_per_m2": -2.67, "asymmetry": 0.06}, "S1": {"Vzz_1e21_V_per_m2": 13.8, "asymmetry": 0.25, "Vzz_axis": "towards a neighbouring S", "isotope": "33S", "quadrupole_coupling_size_MHz": 23.2, "highest_NQR_line_MHz": 11.7}, "S2": {"Vzz_1e21_V_per_m2": 13.6, "asymmetry": 0.24, "Vzz_axis": "towards a neighbouring S", "isotope": "33S", "quadrupole_coupling_size_MHz": 22.8, "highest_NQR_line_MHz": 11.5}}}, "structure": {"cell": {"a": 5.564, "b": 5.561, "c": 5.561, "beta": 90.39}, "sites": [["Fe", "2a", 0, 0, 0], ["Rh", "2d", 0.5, 0, 0.5], ["S", "4e", 0.1039, 0.1208, 0.6214], ["S", "4e", 0.3747, 0.6078, 0.6072]], "relaxed_in": "r²SCAN", "starting_structure": "a calculated one, made by putting other elements into a structure from the Materials Project or the Crystallography Open Database and relaxing it with the learned potential PET-OMat"}, "ground_state": {"method": "r²SCAN", "program": "dft", "energy_above_hull_meV_per_atom": 64, "magnetic_order": "ferromagnetic"}, "notes_on_the_results": {"notes": ["By Löwdin's projections, S1's p orbital along the axis of Vzz holds 1.20 electrons, and the two across it 1.56 each on average; S2's p orbital along the axis of Vzz holds 1.19 electrons, and the two across it 1.54 each on average. These counts move charge from anions to cations, so they compare only between sites with like neighbours, and to about 0.03 electron. In our tests such counts followed large changes of a gradient, but not always those of about 10%.", "At Fe and Rh, a coarser mesh of k-points may change the gradient by up to a quarter, or by 0.04 × 10²¹ V/m² where it is small.", "The remaining notes are on the crystal's structure and ground state.", "DFT often gives a metal weak moments that the real one lacks, so this one's may not be real."]}, "run_times": {"this_property": ["r²SCAN single point with electric field gradients, 2 runs (12 atoms, spin-polarised): 50 s (500 k-points) and 80 s (1,024 k-points) on 16 vCPUs (AMD EPYC).", "r²SCAN single point (12 atoms, 500 k-points, spin-polarised): 58 s on 16 vCPUs (AMD EPYC).", "Together these used 50 vCPU-minutes."]}}